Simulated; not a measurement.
{"reaction": "[Zn(NEt2)2]2 → 2 Zn(NEt2)2", "what": "Splitting the dimer of bis(diethylamido)zinc, in the gas", "ligands": {"NEt2": "diethylamido"}, "about": "Each species is calculated as one uncharged molecule in vacuum, in its lowest form found, whatever its form in a real solid, liquid or vapour. Molecules are chosen to fill series, and some have never been made.", "series": ["Splitting the dimer of M(NEt2)2, in the gas", "Splitting the dimer of Zn(NEt2)Z, in the gas", "Splitting the dimer of ZnZ2, in the gas"], "method": {"program": "The DFT code, in Gaussian basis sets, with all electrons and scalar relativity (X2C).", "structures": "Shapes, conformers and spins were searched with the learned potential OrbMol-v2. The lowest few of each spin were then relaxed in PBE0-D3(BJ), which also gave the harmonic vibrations. That used x2c-TZVPPall on C and H, and the energies' basis on other atoms.", "energies": "Single points on those structures, each with a search for lower electronic states, in x2c-TZVPPall (quadruple zeta from K on) with added diffuse functions, and with no counterpoise correction. Open shells are unrestricted, and so is a singlet where that lowers it. Each species has the spin that is lowest in ωB97M-V, which is the main method. ωB97M(2) is a double hybrid.", "thermal_terms": "An ideal gas at 1 bar, of rigid rotors with PBE0-D3(BJ)'s unscaled harmonic vibrations. The entropy of modes under about 100 cm⁻¹ is damped by Grimme's formula. Only one conformer counts, so entropies and free energies of floppy molecules are rough. All the methods share these terms, and the spin–orbit shift.", "charges_and_bond_orders": "Intrinsic charges and spin populations come from the DFT code's own form of intrinsic atomic orbitals, and bond orders are Wiberg–Mayer indices in similar orbitals.", "spin_orbit_coupling": "Only degenerate radicals' first-order lowering is counted, from their PBE0 orbitals, or for a free atom from the DFT code's built-in PBE atom."}, "check_against_measurements": "This reaction counts as unchecked, as the check had too few cases like it. On 20 measured enthalpies of splitting dimers (halides of Li, Na, K, Al, Ga, In, Sn and Fe, and Al2Me6), ωB97M-V is off by a mean of 5 kJ/mol (3.1%), and passes the marks that were set beforehand.", "check_of_the_search": "Of 139 random reactions that were searched again, with 2.5 times the effort and other random starts, 0 of 263 species and 2 of 32 saddles came out over 4 kJ/mol lower. The largest fall in a barrier was 41 kJ/mol (13%). The reaction enthalpies moved by a mean of 0.1 kJ/mol (0.04%). That leaves out 1 whose repeat hadn't ended.", "products_less_reactants": {"enthalpy_at_298_K_kJ_per_mol": {"ωB97M-V": 143.5, "PBE0-D3(BJ)": 137.4, "r²SCAN-D4": 129.6, "ωB97M(2)": 145.9}, "agreement": "The 4 values agree on its sign. They span 16 kJ/mol, or 11% of ωB97M-V's.", "its_parts_kJ_per_mol": {"ωB97M-V electronic energy": 152.2, "spin–orbit shift": 0.0, "PBE0-D3(BJ) zero-point energy": -11.2, "heating to 298 K": 2.4}, "PBE0-D3(BJ)_entropy_at_298_K_J_per_mol_K": 216, "ωB97M-V_Gibbs_energy_at_1_bar_kJ_per_mol": {"298 K": 79, "500 K": 36, "700 K": -6}, "D3(BJ)_dispersion's_part_of_PBE0's_value_kJ_per_mol": 59.3}, "ceilings_on_the_rate": {"method": "A rough ceiling, as no path was searched: the equilibrium constant, times the rate at which the two products would rejoin if every collision of hard spheres 5 Å across did so, and at most kT/h. A barrier to rejoining, a change of spin or the need to line up makes the real rate lower, perhaps by powers of ten. It's the forward rate alone, in the high-pressure limit, so a small molecule at a reactor's pressure can be far slower, and a surface far faster. The rates aren't checked against measurements, and an error of 10 kJ/mol changes one 8-fold at 300 °C. The methods share their entropies, whose error can be tenfold too, and isn't in the spread.", "200 °C": {"log10_of_the_rate_per_s": {"ωB97M-V": 4.7, "PBE0-D3(BJ)": 5.4, "r²SCAN-D4": 6.2, "ωB97M(2)": 4.4}, "spread_across_methods_in_powers_of_ten": 1.8, "in_ωB97M-V": {"set_by": "the products' parting", "ΔH_kJ_per_mol": 141, "log10_of_the_prefactor_of_exp(−ΔH/RT)_per_s": 20.2}}, "300 °C": {"log10_of_the_rate_per_s": {"ωB97M-V": 7.4, "PBE0-D3(BJ)": 7.9, "r²SCAN-D4": 8.6, "ωB97M(2)": 7.1}, "spread_across_methods_in_powers_of_ten": 1.5, "in_ωB97M-V": {"set_by": "the products' parting", "ΔH_kJ_per_mol": 139, "log10_of_the_prefactor_of_exp(−ΔH/RT)_per_s": 20.1}}, "400 °C": {"log10_of_the_rate_per_s": {"ωB97M-V": 9.2, "PBE0-D3(BJ)": 9.7, "r²SCAN-D4": 10.3, "ωB97M(2)": 9.0}, "spread_across_methods_in_powers_of_ten": 1.3, "in_ωB97M-V": {"set_by": "the products' parting", "ΔH_kJ_per_mol": 137, "log10_of_the_prefactor_of_exp(−ΔH/RT)_per_s": 19.9}}}, "species": [{"species": "[Zn(NEt2)2]2", "name": "bis(diethylamido)zinc dimer", "formula": "C16H40N4Zn2", "spin": "singlet", "starts_relaxed": {"by the learned potential": 96, "by DFT, until clearly higher": 2}, "in_PBE0-D3(BJ)": {"bonds_to_the_centre": [{"ligand": "NEt2", "count": 2, "distances_Å": {"Zn–N": 1.834}, "bond_order": 0.5, "relaxed_force_constant_N_per_m": 299, "ligand's_intrinsic_charge_e": -0.7}, {"ligand": "NEt2", "count": 1, "binds": "bridging", "distances_Å": {"Zn–N": [1.998, 2.05]}, "sum_of_those_bonds'_orders": 0.57, "ligand's_intrinsic_charge_e": -0.66}, {"ligand": "NEt2", "count": 1, "binds": "bridging", "distances_Å": {"Zn–N": [2.008, 2.057]}, "sum_of_those_bonds'_orders": 0.56, "ligand's_intrinsic_charge_e": -0.67}], "angles_degrees": {"N–Zn–N": [93, 123, 144]}, "distance_between_the_centres_Å": 2.781, "bond_order_between_the_centres": 0.0, "centre's_charge_e": {"intrinsic": 1.37, "Bader": 1.1}, "dipole_moment_D": 0.42, "highest_filled_level_eV": -5.26, "orbital_gap_eV": 5.02, "zero_point_energy_kJ_per_mol": 1458.9, "entropy_at_298_K_J_per_mol_K": 825, "strongest_harmonic_infrared_bands_[cm⁻¹,km/mol]": [[2936, 443], [2945, 191], [2978, 176], [3107, 208], [3121, 183]], "atoms_Å": "Zn 0.000 0.000 0.000; C 0.365 0.111 3.745; C -0.753 0.302 2.726; N -0.363 0.974 1.511; C -0.175 2.389 1.671; C 0.124 3.084 0.361; H 1.171 -0.491 3.318; H -0.002 -0.395 4.642; H 0.791 1.067 4.055; H -1.164 -0.681 2.473; H -1.578 0.854 3.208; H 0.639 2.622 2.377; H -1.083 2.837 2.113; H 0.226 4.161 0.501; H -0.678 2.910 -0.362; H 1.058 2.715 -0.072; C 2.919 0.380 -1.313; C 1.793 0.818 -2.220; N 0.533 0.144 -1.920; C -0.549 0.715 -2.730; C -0.504 0.359 -4.207; H 2.693 0.598 -0.265; H 3.843 0.901 -1.568; H 3.109 -0.692 -1.404; H 2.090 0.638 -3.260; H 1.656 1.905 -2.128; H -1.506 0.374 -2.326; H -0.544 1.808 -2.619; H -1.366 0.788 -4.723; H 0.393 0.743 -4.695; H -0.527 -0.724 -4.349; Zn 0.577 -1.906 -1.941; C 3.547 -2.619 -4.182; C 2.043 -2.423 -4.346; N 1.236 -2.972 -3.287; C 1.176 -4.409 -3.301; C 0.138 -4.954 -2.345; H 3.896 -2.150 -3.259; H 4.093 -2.175 -5.019; H 3.811 -3.678 -4.140; H 1.841 -1.352 -4.430; H 1.739 -2.862 -5.312; H 2.146 -4.873 -3.058; H 0.934 -4.753 -4.321; H 0.088 -6.044 -2.397; H -0.852 -4.555 -2.581; H 0.377 -4.684 -1.313; C 2.028 -2.437 0.859; C 0.558 -2.788 0.875; N -0.226 -2.042 -0.105; C -1.603 -2.516 -0.044; C -2.530 -1.802 -1.000; H 2.479 -2.660 -0.113; H 2.567 -3.014 1.612; H 2.189 -1.379 1.079; H 0.154 -2.609 1.882; H 0.445 -3.868 0.697; H -1.632 -3.595 -0.254; H -1.988 -2.399 0.980; H -3.536 -2.218 -0.941; H -2.603 -0.736 -0.764; H -2.194 -1.905 -2.037"}}, {"species": "Zn(NEt2)2", "name": "bis(diethylamido)zinc", "formula": "C8H20N2Zn", "spin": "singlet", "starts_relaxed": {"by the learned potential": 52, "by DFT, until clearly higher": 1}, "in_PBE0-D3(BJ)": {"bonds_to_the_centre": [{"ligand": "NEt2", "count": 2, "distances_Å": {"Zn–N": 1.801}, "bond_order": 0.53, "relaxed_force_constant_N_per_m": 347, "ligand's_intrinsic_charge_e": -0.67}], "angles_degrees": {"N–Zn–N": [180]}, "centre's_charge_e": {"intrinsic": 1.34, "Bader": 1.07}, "dipole_moment_D": 0.01, "highest_filled_level_eV": -5.58, "orbital_gap_eV": 5.37, "zero_point_energy_kJ_per_mol": 723.9, "entropy_at_298_K_J_per_mol_K": 520, "strongest_harmonic_infrared_bands_[cm⁻¹,km/mol]": [[1228, 154], [1252, 182], [2941, 566], [2943, 231], [3123, 157]], "atoms_Å": "Zn 0.000 0.000 0.000; C 0.384 1.466 -2.598; C -0.771 0.494 -2.704; N -0.997 -0.228 -1.482; C -2.091 -1.156 -1.560; C -2.306 -1.910 -0.266; H 0.200 2.210 -1.816; H 1.316 0.944 -2.359; H 0.536 2.002 -3.536; H -1.679 1.048 -2.995; H -0.573 -0.206 -3.533; H -3.023 -0.628 -1.825; H -1.922 -1.882 -2.373; H -3.141 -2.607 -0.349; H -2.528 -1.223 0.556; H -1.416 -2.488 0.003; C 2.443 -1.599 0.718; C 2.159 -0.561 1.780; N 0.994 0.227 1.484; C 0.706 1.220 2.481; C -0.517 2.043 2.143; H 1.605 -2.295 0.616; H 3.330 -2.184 0.964; H 2.616 -1.129 -0.255; H 2.042 -1.067 2.753; H 3.044 0.089 1.890; H 1.568 1.898 2.608; H 0.557 0.744 3.465; H -0.717 2.789 2.914; H -1.405 1.409 2.058; H -0.384 2.573 1.195"}}], "notes_on_the_results": {"remarks": ["The dimer is bridged by 2 NEt2."]}, "run_times": ["search over shapes, conformers and spins, with the learned potential OrbMol-v2, 2 runs (31 to 62 atoms): 219 to 1,647 s each on 4 vCPUs (AMD EPYC).", "PBE0-D3(BJ) relaxations and vibrations, in the DFT code (62 atoms): 1,584 s on 32 vCPUs (AMD EPYC).", "single points in four functionals, with PBE0's charges and bond orders, in the DFT code (62 atoms): 536 s on 32 vCPUs (AMD EPYC).", "PBE0-D3(BJ) relaxations and vibrations, in the DFT code (31 atoms): 205 s on 16 vCPUs (AMD EPYC).", "single points in four functionals, with PBE0's charges and bond orders, in the DFT code (31 atoms): 132 s on 16 vCPUs (AMD EPYC)."]}